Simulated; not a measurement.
{"formula": "Hf2ON2", "space_group": "P1", "property": "effective masses", "method": {"name": "r²SCAN without spin–orbit coupling or phonons, as the bare bands' conductivity masses, averaged over each edge's carriers at 300 K", "program": "The DFT code and BoltzTraP2 26.3.1", "known_error": "In our tests against HSE06 with spin–orbit coupling, r²SCAN's mean masses were 8% off for the electrons of 12 semiconductors and 13% off for the holes of nine, which were mostly too light."}, "notes": ["A carrier's mass is the harmonic mean over directions.", "The distance to the next band is the least at one k-point, among the states within 0.1 eV of the edge.", "Coordinates of k are in the reciprocal axes of the conventional cell.", "The remaining notes are on the crystal's structure and ground state.", "The gap in r²SCAN is typically 20 to 30% too narrow, by our tests."], "values": {"electron_mass_mₑ": 0.66, "electron_masses_by_direction_mₑ": {"at 21° from [101]": 0.63, "at 12° from the normal to the ac plane": 0.66, "at 19° from c": 0.7}, "electron_density_of_states_mass_mₑ": 0.65, "effective_density_of_conduction_states_at_300_K_per_cm3": 1.3e+19, "conduction_bottom_at": "Γ", "distance_to_the_next_conduction_band_eV": 0.64, "hole_mass_mₑ": 1.9, "hole_masses_by_direction_mₑ": {"at 7° from [110]": 1.0, "at 19° from the normal to the ab plane": 2.2, "at 14° from [1−1−1]": 6.7}, "hole_density_of_states_mass_mₑ": 3.3, "effective_density_of_valence_states_at_300_K_per_cm3": 1.5e+20, "valence_top_at": "near k = (−0.33, 0.35, 0.26)", "distance_to_the_next_valence_band_eV": 0.09}, "structure": {"cell": {"a": 8.684, "b": 8.697, "c": 8.715, "alpha": 109.47, "beta": 109.41, "gamma": 109.33}, "sites": [["Hf", "1a", 0, 0, 0], ["Hf", "1a", 0, 0.4886, 0.4977], ["Hf", "1a", 0.0416, 0.7482, 0.2729], ["Hf", "1a", 0.2101, 0.4549, 0.2372], ["Hf", "1a", 0.2378, 0.7639, 0.0168], ["Hf", "1a", 0.2464, 0.2767, 0.5192], ["Hf", "1a", 0.2746, 0.0185, 0.7234], ["Hf", "1a", 0.4671, 0.2469, 0.2112], ["Hf", "1a", 0.4857, 0.4872, 0.9688], ["Hf", "1a", 0.4917, 0.9795, 0.4898], ["Hf", "1a", 0.5259, 0.7382, 0.7748], ["Hf", "1a", 0.7128, 0.955, 0.2414], ["Hf", "1a", 0.7489, 0.1961, 0.9528], ["Hf", "1a", 0.7543, 0.7077, 0.4564], ["Hf", "1a", 0.7824, 0.5264, 0.7389], ["Hf", "1a", 0.965, 0.2356, 0.699], ["O", "1a", 0.2325, 0.9787, 0.9442], ["O", "1a", 0.4636, 0.5006, 0.2222], ["O", "1a", 0.5094, 0.0379, 0.2582], ["O", "1a", 0.5483, 0.2687, 0.0082], ["O", "1a", 0.7207, 0.2625, 0.7227], ["O", "1a", 0.7625, 0.765, 0.7149], ["O", "1a", 0.7655, 0.7225, 0.2139], ["O", "1a", 0.9462, 0.4549, 0.2119], ["N", "1a", 0.0031, 0.2292, 0.9536], ["N", "1a", 0.0282, 0.765, 0.5332], ["N", "1a", 0.0411, 0.5217, 0.7608], ["N", "1a", 0.2264, 0.2511, 0.7637], ["N", "1a", 0.2422, 0.2182, 0.2574], ["N", "1a", 0.2584, 0.023, 0.4715], ["N", "1a", 0.2686, 0.5393, 0.5186], ["N", "1a", 0.2712, 0.7156, 0.2478], ["N", "1a", 0.4523, 0.7173, 0.9789], ["N", "1a", 0.4898, 0.952, 0.7183], ["N", "1a", 0.5345, 0.4809, 0.7518], ["N", "1a", 0.719, 0.4439, 0.4538], ["N", "1a", 0.7319, 0.9516, 0.4963], ["N", "1a", 0.7718, 0.001, 0.0339], ["N", "1a", 0.9604, 0.216, 0.4377], ["N", "1a", 0.9822, 0.7543, 0.0218]], "relaxed_in": "r²SCAN", "starting_structure": "a calculated one from the Materials Project"}, "ground_state": {"method": "r²SCAN", "program": "dft", "energy_above_hull_meV_per_atom": 2, "magnetic_order": "none"}, "run_times": {"this_property": ["r²SCAN single point with band energies, 6 runs (40 atoms, 3×3×3 k-mesh): from 39 s (bands at 1 k-point) to 12 min (bands at 320 k-points) on 16 vCPUs, summing to 29 min.", "BoltzTraP2, band interpolation and Boltzmann transport (40 atoms, 6 bands, 574 irreducible k-points): 7 s on 4 vCPUs (AMD EPYC).", "Together these used 7.7 vCPU-hours."]}}